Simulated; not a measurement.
{"material": "amorphous SiO₂/largely crystalline HfO₂ with an oxide layer of 75% Dy and 25% Tl", "family": "dipole layers between amorphous silica and largely crystalline hafnia", "design": {"dopant": "Tl", "codopant": "Dy", "share": 75}, "added_cations_1e14_per_cm2": {"Dy": 5.44, "Tl": 1.81}, "method": "Learned potentials made this structure. NEP89 quenched the two films, and PET-MAD relaxed them, and then, with every mass set to 25 u, melted the middle of the stack at 5000 K, held it at 3200 K for 4.5 ps, cooled it to 1400 K in 9 ps and then to 100 K, and relaxed it. r²SCAN in our DFT code at 500 eV (PAW, Γ point, dipole correction) then relaxed it for up to 12 steps, towards 0.12 eV/Å. Atoms tagged 0 stayed where the potentials put them, and those tagged 2 moved as one body. The undoped stacks' and crystalline oxides' values were calculated beforehand in our DFT code, with the same PAW files. A threshold shift is the vacuum step of a blank, which is the same stack with a layer of HfO₂, less this stack's. The learned potential is poor for open 4f shells, so it melted Y in place of Dy, and only the DFT relaxation tells the two apart. There Dy is trivalent, with its 4f electrons held in the core, so their levels are left out of the gap.", "check_against_measurements": "This method missed its check: for six elements, differences between mean shifts were 0.32 V off, where 0.25 was allowed and predicting no change gives 0.44. That supports a large change's direction, and not its size. The other quantities are unchecked. Measured with Dy alone, in other stacks: about −0.25 V from a 1 nm cap, of which an unknown share reached the interface (Van Elshocht et al., Journal of Vacuum Science and Technology B 27, 209, 2009). No measured shift was compared for Tl.", "limits": "There is no silicon channel, gate metal or fixed charge, and the layer was put at the interface by hand. The potentials have no explicit long-range electrostatics. PET-MAD's energies favour large dipoles more than r²SCAN's do, so it probably exaggerates differences between layers. The slab's free faces can set its gap. The melt's height is fixed by an assumed volume for each oxide, which the added thickness mostly repeats.", "note": "This is one small glass. Its step scatters from glass to glass by 0.6 to 1.2 V, depending on the layer, so only the mean of many is a prediction. A state's shares are as our DFT code divides it among the atoms, and another division would give other shares.", "caution": "Some of these results are doubtful; see the notes after them.", "zero_of_the_shifts": "The blank only adds HfO₂ to HfO₂, which should shift nothing, yet its vacuum step lies 0.26 ± 0.05 V from that of the stack with no layer, for an unknown cause. So the zero of these shifts is unsure by about that much, and those from the blank were mostly more negative than the measured ones.", "threshold_shift_of_all_cells_V": {"mean": -0.504, "standard_error": 0.078, "cells": 124, "mean_from_the_stack_with_no_layer": -0.222}, "r2SCAN": {"vacuum_step_hafnia_less_silica_eV": -0.128, "slab_gap_eV": 3.917, "highest_filled_state_shares": {"O": 0.92, "Si": 0.0, "Hf": 0.04, "Tl": 0.03, "Dy": 0.0}, "lowest_empty_state_shares": {"O": 0.59, "Si": 0.31, "Hf": 0.02, "Tl": 0.05, "Dy": 0.03}, "threshold_shift_V": -1.49, "largest_force_left_eV_per_angstrom": 0.569, "dopants": {"Dy": {"effective_coordination_number": 5.14, "oxygen_bond_angstrom": 2.265, "share_of_its_oxygens_on_Si": 0.41, "share_of_its_oxygens_on_Hf": 0.67}, "Tl": {"effective_coordination_number": 5.31, "oxygen_bond_angstrom": 2.758, "share_of_its_oxygens_on_Si": 0.27, "share_of_its_oxygens_on_Hf": 0.82}}, "Si_O_Si_bridges": 43, "oxygens_on_one_Si": 10, "O_O_bonds": 0}, "structure_from_the_learned_potentials": {"cell_angstrom": [10.5, 10.5, 30.0], "elements": "O O O O O O Si Si O Si Si O Si Si O O O Si O O O O O Si O Si O O O O O O Si O O Si Si Si O Si O O O O Si O O O Si O O Si Si Si O Si O O O Si O Si O O O Si O O O Si O O O Hf O Hf O O Hf O O O O O Hf Hf O O O O O O Hf O Hf O O O O Hf O O O O O O Hf Hf Hf Hf O O Hf O O O Hf Hf O O O Hf O O O Hf Hf Hf O Hf O O O Hf Hf O O Hf O O O O O Hf O Tl O O Dy O Dy O Dy O O O Dy O Tl Dy O Dy", "tags": "010010110101110000001111100001100101110110010101000011100010001111111111211221122212122212112112111122211112121122222122212122222121121112112111111111111111111111", "positions_angstrom": [[6.141, 8.973, 7.735], [10.333, 3.627, 11.96], [9.391, 1.949, 9.494], [10.166, 5.298, 6.688], [1.032, 7.99, 10.425], [6.963, 2.756, 8.847], [8.335, 3.201, 9.586], [1.356, 0.657, 13.929], [1.742, 6.793, 5.916], [4.616, 8.79, 10.859], [8.683, 5.002, 7.295], [8.728, 0.569, 11.535], [8.824, 3.715, 12.412], [4.726, 2.433, 14.996], [5.403, 3.307, 6.889], [3.148, 7.397, 8.093], [1.824, 9.548, 8.418], [3.17, 6.574, 6.689], [3.683, 3.306, 8.867], [4.172, 9.455, 9.484], [6.198, 8.64, 11.166], [8.484, 2.5, 13.467], [0.013, 6.826, 12.696], [3.615, 3.14, 10.478], [2.4, 7.341, 12.772], [0.199, 6.823, 6.439], [8.494, 9.266, 7.011], [4.538, 7.1, 5.96], [6.724, 8.22, 5.439], [4.284, 1.843, 11.19], [1.94, 4.5, 13.222], [7.877, 6.436, 7.073], [0.592, 8.653, 9.005], [2.065, 3.09, 10.872], [10.077, 9.801, 9.488], [9.024, 0.418, 9.963], [1.297, 6.991, 11.658], [6.531, 7.362, 12.108], [7.638, 0.006, 9.249], [9.073, 6.672, 13.378], [4.09, 3.84, 14.584], [3.407, 5.007, 6.94], [8.854, 4.558, 8.868], [1.388, 5.554, 10.915], [5.357, 8.448, 6.378], [8.564, 5.059, 13.353], [4.016, 9.436, 6.72], [4.509, 1.277, 13.817], [8.147, 7.855, 6.229], [7.968, 3.675, 6.609], [6.979, 1.038, 6.901], [7.304, 10.127, 7.722], [3.802, 0.836, 12.406], [5.04, 5.795, 10.327], [4.165, 1.846, 16.471], [4.506, 4.257, 7.856], [0.11, 7.644, 7.841], [5.345, 5.358, 8.769], [8.076, 7.557, 12.488], [3.329, 9.028, 8.168], [9.567, 7.525, 5.461], [6.842, 2.643, 7.237], [7.91, 3.569, 11.112], [1.59, 1.886, 14.9], [4.121, 9.78, 12.041], [8.763, 0.812, 13.131], [4.268, 4.552, 11.086], [7.371, 7.846, 16.979], [6.403, 6.019, 11.176], [1.331, 4.186, 11.784], [10.275, 0.557, 13.577], [2.197, 0.89, 12.555], [10.313, 3.519, 24.559], [5.353, 3.952, 20.239], [2.374, 7.001, 19.49], [10.311, 10.21, 23.034], [5.062, 9.091, 22.746], [8.44, 5.298, 18.592], [6.99, 9.187, 18.433], [5.061, 6.369, 22.547], [5.062, 3.84, 22.737], [6.809, 3.52, 24.556], [2.971, 4.304, 17.253], [8.561, 9.095, 22.741], [5.032, 0.641, 20.423], [6.811, 4.958, 23.027], [10.314, 6.326, 24.499], [10.309, 1.076, 24.51], [9.818, 2.441, 19.695], [1.56, 9.09, 22.742], [9.904, 4.432, 15.899], [10.23, 5.133, 20.909], [1.56, 7.617, 24.13], [3.556, 4.804, 20.873], [2.726, 6.364, 17.504], [8.562, 3.845, 22.745], [6.843, 10.228, 20.911], [1.762, 0.564, 18.701], [9.202, 7.419, 14.788], [6.533, 6.087, 17.726], [5.069, 1.119, 22.549], [8.561, 6.372, 22.544], [3.308, 8.766, 24.561], [6.926, 7.376, 19.436], [9.76, 7.811, 19.797], [3.144, 0.103, 20.927], [8.032, 3.829, 15.449], [1.561, 2.371, 24.135], [8.536, 6.378, 20.322], [5.061, 7.619, 24.133], [5.71, 4.343, 18.394], [0.862, 5.28, 18.378], [10.314, 4.956, 23.027], [3.312, 6.323, 24.503], [1.566, 6.367, 22.545], [10.31, 8.767, 24.558], [3.311, 10.204, 23.032], [1.313, 1.366, 20.456], [6.811, 6.326, 24.502], [6.812, 8.768, 24.559], [8.562, 1.124, 22.55], [2.748, 2.491, 17.981], [1.563, 3.838, 22.741], [8.243, 0.215, 18.668], [3.313, 3.517, 24.558], [3.312, 4.956, 23.028], [8.56, 7.622, 24.129], [5.063, 2.372, 24.132], [3.314, 1.075, 24.502], [8.436, 1.154, 20.409], [1.557, 1.118, 22.552], [5.262, 10.176, 18.714], [6.639, 2.2, 20.14], [6.812, 10.21, 23.034], [9.881, 3.882, 18.142], [10.308, 0.039, 20.843], [6.63, 10.239, 16.565], [8.562, 2.372, 24.136], [8.265, 2.83, 17.164], [1.857, 3.183, 19.787], [6.816, 1.077, 24.51], [4.293, 2.222, 19.354], [6.877, 4.999, 20.945], [1.632, 5.264, 20.27], [4.186, 7.167, 10.683], [10.249, 0.556, 16.77], [1.482, 8.015, 17.128], [5.683, 7.277, 13.492], [7.149, 8.718, 15.043], [6.314, 2.569, 15.36], [1.002, 7.807, 14.942], [6.988, 5.347, 15.908], [1.536, 3.948, 15.416], [4.637, 6.828, 17.412], [2.412, 6.188, 15.39], [0.847, 2.698, 17.276], [6.347, 1.734, 17.518], [1.722, 9.749, 14.618], [3.92, 9.657, 16.32], [3.782, 5.818, 13.69], [7.748, 10.418, 13.914], [1.044, 8.723, 19.226]]}, "structure_after_r2SCAN": {"cell_angstrom": [10.5, 10.5, 30.0], "elements": "O O O O O O Si Si O Si Si O Si Si O O O Si O O O O O Si O Si O O O O O O Si O O Si Si Si O Si O O O O Si O O O Si O O Si Si Si O Si O O O Si O Si O O O Si O O O Si O O O Hf O Hf O O Hf O O O O O Hf Hf O O O O O O Hf O Hf O O O O Hf O O O O O O Hf Hf Hf Hf O O Hf O O O Hf Hf O O O Hf O O O Hf Hf Hf O Hf O O O Hf Hf O O Hf O O O O O Hf O Tl O O Dy O Dy O Dy O O O Dy O Tl Dy O Dy", "tags": "010010110101110000001111100001100101110110010101000011100010001111111111211221122212122212112112111122211112121122222122212122222121121112112111111111111111111111", "positions_angstrom": [[6.141, 8.973, 7.735], [10.298, 3.628, 11.715], [9.391, 1.949, 9.494], [10.166, 5.298, 6.688], [1.125, 7.933, 10.349], [6.963, 2.756, 8.847], [8.333, 3.197, 9.583], [1.58, 0.676, 13.911], [1.742, 6.793, 5.916], [4.721, 8.707, 10.795], [8.683, 5.002, 7.295], [8.84, 0.467, 11.58], [8.839, 3.66, 12.333], [4.863, 2.263, 14.922], [5.403, 3.307, 6.889], [3.148, 7.397, 8.093], [1.824, 9.548, 8.418], [3.17, 6.574, 6.689], [3.683, 3.306, 8.867], [4.172, 9.455, 9.484], [6.31, 8.485, 11.062], [8.481, 2.434, 13.367], [-0.212, 6.586, 12.153], [3.674, 3.051, 10.471], [2.231, 7.178, 12.818], [0.199, 6.823, 6.439], [8.494, 9.266, 7.011], [4.538, 7.1, 5.96], [6.724, 8.22, 5.439], [4.42, 1.754, 11.095], [1.885, 4.331, 13.167], [7.877, 6.436, 7.073], [0.592, 8.653, 9.005], [2.132, 2.936, 10.88], [10.077, 9.801, 9.488], [9.034, 0.413, 9.983], [1.285, 6.864, 11.551], [6.516, 7.249, 12.118], [7.638, 0.006, 9.249], [9.171, 6.516, 13.288], [4.245, 3.672, 14.461], [3.407, 5.007, 6.94], [8.854, 4.558, 8.868], [1.602, 5.44, 10.818], [5.357, 8.448, 6.378], [8.593, 4.954, 13.301], [4.016, 9.436, 6.72], [4.771, 1.142, 13.697], [8.147, 7.855, 6.229], [7.968, 3.675, 6.609], [6.979, 1.038, 6.901], [7.304, 10.127, 7.722], [4.003, 0.738, 12.333], [5.076, 5.722, 10.345], [4.378, 1.589, 16.384], [4.506, 4.257, 7.856], [0.11, 7.644, 7.841], [5.345, 5.358, 8.769], [7.977, 7.501, 12.756], [3.329, 9.028, 8.168], [9.567, 7.525, 5.461], [6.842, 2.643, 7.237], [7.85, 3.524, 11.087], [2.2, 1.694, 14.966], [4.326, 9.676, 12.014], [9.088, 0.83, 13.149], [4.317, 4.469, 11.097], [7.496, 7.522, 16.807], [6.459, 5.919, 11.167], [1.347, 4.083, 11.687], [10.618, 1.238, 13.438], [2.417, 0.752, 12.52], [10.295, 2.918, 24.271], [5.356, 3.485, 19.967], [2.612, 6.6, 19.414], [10.293, 9.609, 22.746], [5.043, 8.49, 22.458], [8.542, 4.943, 18.376], [6.891, 8.785, 18.258], [5.042, 5.768, 22.259], [5.044, 3.239, 22.449], [6.791, 2.919, 24.269], [3.049, 3.971, 17.14], [8.543, 8.494, 22.453], [4.909, 0.131, 20.146], [6.793, 4.357, 22.739], [10.296, 5.725, 24.211], [10.291, 0.475, 24.223], [9.812, 1.904, 19.539], [1.542, 8.489, 22.454], [10.005, 4.191, 15.756], [10.204, 4.48, 20.583], [1.542, 7.016, 23.843], [3.519, 4.274, 20.614], [2.912, 6.054, 17.435], [8.544, 3.244, 22.457], [6.78, 9.708, 20.584], [1.762, 0.269, 18.531], [9.554, 7.179, 14.689], [6.686, 5.69, 17.56], [5.051, 0.518, 22.262], [8.543, 5.771, 22.256], [3.29, 8.165, 24.273], [7.128, 7.015, 19.278], [10.195, 7.19, 19.875], [3.105, -0.656, 20.629], [8.182, 3.563, 15.363], [1.543, 1.77, 23.848], [8.679, 5.972, 20.133], [5.042, 7.018, 23.846], [5.815, 3.889, 18.137], [0.965, 5.02, 18.152], [10.295, 4.355, 22.74], [3.294, 5.722, 24.215], [1.548, 5.766, 22.257], [10.291, 8.166, 24.27], [3.293, 9.603, 22.745], [1.138, 1.061, 20.209], [6.792, 5.725, 24.214], [6.793, 8.167, 24.272], [8.544, 0.524, 22.262], [2.751, 2.095, 17.725], [1.545, 3.237, 22.453], [8.16, -0.192, 18.391], [3.294, 2.916, 24.27], [3.294, 4.355, 22.74], [8.542, 7.021, 23.841], [5.045, 1.771, 23.844], [3.296, 0.474, 24.214], [8.371, 0.643, 20.18], [1.539, 0.517, 22.265], [5.108, 9.694, 18.433], [6.613, 1.714, 19.834], [6.793, 9.609, 22.747], [10.045, 3.526, 18.127], [10.288, -0.469, 20.567], [6.576, 9.897, 16.351], [8.544, 1.771, 23.848], [8.439, 2.503, 17.051], [1.683, 2.862, 19.467], [6.798, 0.476, 24.222], [4.15, 1.791, 19.273], [6.897, 4.486, 20.67], [1.642, 4.943, 20.076], [4.224, 7.104, 10.663], [10.205, 0.156, 16.678], [1.752, 7.798, 17.164], [5.55, 7.17, 13.402], [7.421, 8.528, 14.934], [6.458, 2.352, 15.275], [1.187, 7.687, 15.043], [7.096, 5.083, 15.73], [1.591, 3.77, 15.348], [4.825, 6.529, 17.373], [2.547, 5.958, 15.345], [0.841, 2.369, 17.044], [6.514, 1.437, 17.364], [1.435, 9.689, 14.476], [4.1, 9.403, 16.047], [3.788, 5.617, 13.597], [8.503, 10.263, 14.157], [1.399, 8.403, 19.335]]}, "notes_on_the_results": {"known_limit": "Where our DFT code holds a lanthanide's 4f shell in the core, it uses pslibrary's PAW files with an added f projector. That projector was set by agreement with VASP, so a repeat in VASP isn't wholly independent. "}, "run_times": ["melt and quench of 2 cells with the learned potential PET-MAD, 64 runs (162 atoms): 2,609 to 7,715 s each on 4 vCPUs (AMD EPYC, Intel Xeon).", "r²SCAN relaxation in our DFT code, 124 runs (162 atoms): 99 to 851 s each on 16 vCPUs (AMD EPYC, Intel Xeon).", "HSE06 single point in our DFT code, 4 runs (162 atoms): 441 to 795 s each on 16 vCPUs (AMD EPYC, Intel Xeon)."]}